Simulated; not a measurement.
{"property": "binding energies and charge levels of a defect pair", "host": "zinc-blende BAs", "formula": "BAs", "space_group": "F-43m", "defect": "Be on a site of B next to Si on a site of As", "symbol": "Be_B–Si_As", "method": "The defects' values and the gaps are calculated by DFT, and not measured. The main ones are the hybrid HSE06's, with r²SCAN's beside them where those were obtained. The program is the DFT code, a plane-wave PAW code, at 420 eV, with one mean-value k-point in each supercell. In every functional the cell is held at r²SCAN's lattice, and the host's sites and the distances between them are r²SCAN's. At each charge r²SCAN relaxed many starts in the small cell (sites, bonds made or broken, spins and random moves), and the best of those in the main cell. HSE06 then relaxed the best few at the charges that might be stable, with further starts where a carrier might settle on one atom. In the main cell the lowest states' energies add r²SCAN's change from that k-point to a 2×2×2 mesh. Charged cells have Kumagai and Oba's correction (Phys. Rev. B 89, 195205), by our own code, with the static permittivity. Band edges are the perfect crystal's in the same functional, a hybrid's from a coarse mesh plus r²SCAN's change to a fine one, and they aren't shifted to the measured gap. As a check of the size, r²SCAN's lowest structures were relaxed again in the large cell. There is no spin–orbit coupling, dispersion term or vibrational energy. Each run's spin is collinear and fixed. Open shells with no net spin were tried only on dangling bonds in a covalent crystal, or where some moments had turned over by themselves. Holes on separate anions were mostly tried only with parallel spins, so their net spin is undecided.", "known_error": "Against 60 measured levels of pairs, most of them in Si and none a deep one in an oxide, this method's HSE06 missed by 0.09 eV on average and by at most 0.42, so close levels or spins may be in the wrong order, and 14 of the 60 came out metastable or at or beyond a band's edge. Against 18 measured binding energies HSE06 missed by 0.21 eV on average and by at most 0.74, nearly always binding too strongly. Other functionals' values weren't checked against measurements. Levels in wide-gap oxides and nitrides are probably less sure, since they move with the share of exact exchange. The large cell moved about 95% of r²SCAN's levels and bindings by 0.09 eV or less, though it tends to move a layered host's further. Searching 61 defects again, with three times the random moves, found a lower state in HSE06 for 5 of them, by 0.2 to 0.5 eV, and at 7 of 183 stable charges.", "definitions": "The two parts are nearest neighbours of their kinds of site, and an interstitial lies beside its partner or on an atom beside it. A binding energy is the separate parts' energy less the pair's, so it's positive where they attract. At a fixed charge the parts share it in the cheapest way that their counted states allow, which may leave a hole (h⁺) or an electron (e⁻) to the crystal. At a given Fermi level each has its own stable charge, and electrons come and go at that level. A neutral defect is the lowest of its neutral state and its charged ones with their carriers given to the crystal, at the band's edge or self-trapped. Each charge has the lowest sites, shape and spin that were found for it, so a level may join states on unlike sites. Levels are thermodynamic. Stable charges, structures and unlabelled values are HSE06's. A level at or just beyond an edge is of a localised state, and may lie inside the real gap, above all where HSE06's is too narrow. Another functional's values are for the same charges, from its own valence band, and may lie outside its own gap. They're left out where no such state was obtained in it, or its lowest isn't counted. A state isn't counted if a carrier has over 30% of its weight spread on the far half of the atoms, so shallow, hydrogen-like levels are missing, and such a donor or acceptor shows as charged across the gap. Nor is one in which the host breaks down at an extreme charge, by joining its anions with more holes than the parts bring or by further atoms leaving their sites, though most that have a milder charge's shape do count, as do most pairs with v_O at +2. Such states weren't searched in full. A state's energy is its cell's less the perfect cell's, with its electrons exchanged at the valence band's top and no reservoir for its atoms. Its nearest atoms are in Å from its middle. An atom's moment is the spin in its share of the cell, which can be a neighbour's dangling bond's. A small v is a vacancy.", "notes_with_values_in_HSE06_unless_they_name_another_method": [], "band_gap_eV": {"HSE06": 1.83, "r2SCAN": 1.38}, "binding_energies": {"at_fixed_charge": [{"reaction": "Be_B(-1) + Si_As(-1) + 2 h⁺ → Be_B–Si_As(0)", "binding_eV": {"HSE06": 0.08}}, {"reaction": "Be_B(-1) + Si_As(-1) + h⁺ → Be_B–Si_As(-1)", "binding_eV": {"HSE06": -0.2}}, {"reaction": "Be_B(-1) + Si_As(-1) → Be_B–Si_As(-2)", "binding_eV": {"HSE06": -1.2, "r2SCAN": -1.2, "r2SCAN_in_the_large_cell": -1.2}}], "by_fermi_level_in_HSE06": [{"fermi_level": "the valence band's top", "reaction": "Be_B(-1) + Si_As(-1) → Be_B–Si_As(0) + 2 e⁻", "binding_eV": {"HSE06": 0.08}}, {"fermi_level": "mid-gap", "reaction": "Be_B(-1) + Si_As(-1) → Be_B–Si_As(-1) + e⁻", "binding_eV": {"HSE06": -1.11}}, {"fermi_level": "the conduction band's bottom", "reaction": "Be_B(-1) + Si_As(-1) → Be_B–Si_As(-2)", "binding_eV": {"HSE06": -1.2}}], "between_neutral_defects_in_HSE06": {"binding_eV": {"HSE06": 0.08}, "with_their_carriers_in_the_crystal": ["Be_B(-1)", "Si_As(-1)"]}, "further_apart_in_r2SCAN": {"charge": -2, "about": "Some pairings beyond nearest neighbours, on the nearest pair's kinds of site, each relaxed once at its spin, with no search. A negative energy means that it's bound more strongly.", "pairings": [{"sites_apart_Å": 3.97, "energy_above_the_nearest_pair_eV": {"r2SCAN": -0.84}}]}}, "stable_charges_in_HSE06": [0, -1, -2], "charge_transition_levels": [{"transition": "(0/-1)", "above_valence_band_eV": {"HSE06": 0.28, "r2SCAN": 0.11, "r2SCAN_in_the_large_cell": 0.16}, "below_conduction_band_in_HSE06_eV": 1.55}, {"transition": "(-1/-2)", "above_valence_band_eV": {"HSE06": 1.0, "r2SCAN": 0.76, "r2SCAN_in_the_large_cell": 0.78}, "below_conduction_band_in_HSE06_eV": 0.83}], "parts_alone": {"Be_B": {"stable_charges_in_HSE06": [-1], "charge_transition_levels": []}, "Si_As": {"stable_charges_in_HSE06": [-1], "charge_transition_levels": []}}, "states": [{"method": "HSE06, with r²SCAN's change to the finer mesh in its energy", "charge": 0, "stable_for_fermi_levels_eV": [0.0, 0.28], "net_spin_μB": 0, "structure": "One Be lies on a 4-fold site of B, with 3 As at 2.10 to 2.11 Å and 1 Si at 2.50 Å. One Si lies on a 4-fold site of As, with 3 B at 1.99 Å and 1 Be at 2.50 Å. Those two atoms are 2.50 Å apart.", "energy_eV": {"HSE06": 4286.023}, "of_which_Kumagai_Oba_correction_eV": 0, "nearest_atoms": ["Be -0.73 -0.72 -0.72", "Si 0.73 0.72 0.72", "B 1.75 1.75 -0.65", "B 1.74 -0.66 1.74", "B -0.66 1.74 1.73", "As -1.85 -1.85 0.65", "As -1.85 0.66 -1.84", "As 0.66 -1.85 -1.84"]}, {"method": "HSE06, with r²SCAN's change to the finer mesh in its energy", "charge": -1, "stable_for_fermi_levels_eV": [0.28, 1.0], "net_spin_μB": 1, "structure": "One Be lies on a 4-fold site of B, with 3 As at 2.13 Å and 1 Si at 2.28 Å. One Si lies on a 4-fold site of As, with 3 B at 2.01 Å and 1 Be at 2.28 Å. Those two atoms are 2.28 Å apart. Its largest moments, in μB, are 0.29 on Si and 0.26 on Be.", "energy_eV": {"HSE06": 4286.303}, "of_which_Kumagai_Oba_correction_eV": 0.191, "nearest_atoms": ["Be -0.66 -0.66 -0.66", "Si 0.66 0.66 0.66", "B 1.75 1.75 -0.64", "B 1.75 -0.64 1.74", "B -0.64 1.74 1.74", "As -1.86 -1.86 0.62", "As 0.62 -1.86 -1.86", "As -1.86 0.62 -1.86"]}, {"method": "HSE06, with r²SCAN's change to the finer mesh in its energy", "charge": -2, "stable_for_fermi_levels_eV": [1.0, 1.83], "net_spin_μB": 0, "structure": "One Be lies on a 4-fold site of B, with 1 Si at 2.12 Å and 3 As at 2.13 Å. One Si lies on a 4-fold site of As, with 3 B at 2.03 Å and 1 Be at 2.12 Å. Those two atoms are 2.12 Å apart.", "energy_eV": {"HSE06": 4287.302}, "of_which_Kumagai_Oba_correction_eV": 0.665, "nearest_atoms": ["Be 0.61 0.61 -0.61", "Si -0.61 -0.61 0.61", "B -1.76 -1.76 -0.60", "B 0.60 -1.76 1.76", "B -1.76 0.60 1.76", "As 1.85 1.85 0.60", "As 1.85 -0.60 -1.85", "As -0.60 1.85 -1.85"]}], "search": {"charges_tried": [-4, -3, -2, -1, 0, 1, 2], "r2SCAN_relaxations_in_the_small_cell": 312, "r2SCAN_relaxations_in_the_main_cell": 13, "HSE06_relaxations": 7}, "host_crystal": {"lattice": "relaxed in r²SCAN", "primitive_cell_Å": ["2.3919 -2.3919 0.0000", "-2.3919 0.0000 -2.3919", "2.3919 2.3919 0.0000"], "atoms_Å": ["B 0.0000 0.0000 0.0000", "As 1.1960 -1.1960 -1.1960"], "static_permittivity_in_r2SCAN_xx_yy_zz": [9.4, 9.4, 9.4], "supercells": {"small": {"atoms": 64, "nearest_image_Å": 9.6}, "main": {"atoms": 216, "nearest_image_Å": 14.4, "matrix": [[-3, 0, 3], [-3, 0, -3], [-3, -6, -3]], "k_point": [0.23, -0.23, -0.25]}, "large": {"atoms": 512, "nearest_image_Å": 19.1}}}, "run_times": ["search of many r²SCAN relaxations, four at a time, in the small cell, 11 runs (64 atoms): 285 to 1,114 s each on 16 vCPUs (AMD EPYC, Intel Xeon).", "r²SCAN relaxation, in the main cell, 15 runs: 4 to 7 s each on one H100.", "HSE06 band edges, in the primitive cell (2 atoms): 8 s on 32 vCPUs (AMD EPYC).", "r²SCAN band edges, in the primitive cell, 2 runs (2 atoms): 6 to 22 s each on 32 vCPUs (AMD EPYC).", "HSE06 relaxation, in the main cell, 8 runs: 8 to 23 s each on one H100.", "r²SCAN single point, in the main cell on 2×2×2 k-points, 8 runs: 6 to 10 s each on one H100.", "r²SCAN single point, in the main cell, 3 runs: 4 to 5 s each on one H100.", "r²SCAN relaxation, in the large cell, 4 runs: 9 to 20 s each on one H100."]}